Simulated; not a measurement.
{"material": "amorphous Ta₅₉Al₄₁ oxide", "nominal_atomic_percent": {"Al": 13.27, "O": 67.64, "Ta": 19.09}, "how_its_cells_were_made": "The learned potential PET-MAD-S 1.6 cooled 6 melts of about 99 atoms (starting temperature 3800 to 4400 K) at 85 to 97 K/ps, with its pressure corrected to DFT's, to 45% of their starting temperature, and then to 300 K in a few ps. VASP, in r²SCAN+rVV10 without spin, then relaxed each glass's atoms and volume at 0 K. Springs kept the hot anions from pairing. So fast a quench leaves more disorder than a real glass has, and the composition may really crystallise or unmix.", "cell": "Number 5 of 6. One cell's values scatter about the glass's.", "atoms_in_the_cell": {"Al": 13, "O": 67, "Ta": 19}, "structure": {"method": "A learned potential's quench, last relaxed in r²SCAN+rVV10 by our DFT code.", "cubic_cell_side_angstrom": 10.99, "positions_angstrom": {"Al": [[1.8, 10.19, 8.76], [5.19, 3.89, 9.36], [0.74, 10.39, 5.82], [4.68, 6.99, 7.29], [6.85, 2.27, 7.62], [10.14, 10.25, 1.95], [6.84, 10.95, 5.79], [1.7, 9.08, 0.62], [4.34, 2.46, 3.31], [10.04, 9.84, 9.73], [3.07, 6.58, 5.1], [0.59, 0.82, 10.67], [4.91, 4.12, 6.12]], "O": [[5.12, 10.82, 6.15], [7.75, 1.46, 0.43], [1.73, 7.07, 6.24], [0.29, 8.6, 10.38], [0.1, 0.13, 8.98], [0.88, 9.33, 7.27], [1.96, 4.72, 0.6], [7.08, 7.55, 4.29], [2.38, 0.58, 7.73], [7.78, 4.69, 0.71], [10.17, 10.8, 0.3], [4.05, 8.12, 6.02], [6.6, 1.01, 8.83], [0.09, 3.09, 4.14], [4.09, 3.08, 4.96], [3.56, 4.41, 9.64], [5.58, 3.35, 2.47], [6.76, 8.04, 9.63], [5.07, 10.94, 10.85], [10.7, 6.14, 7.75], [4.22, 6.39, 3.66], [4.79, 0.82, 2.79], [10.08, 0.62, 3.02], [7.47, 7.05, 1.56], [0.68, 9.39, 2.07], [0.05, 0.92, 6.26], [4.07, 6.98, 8.94], [6.36, 4.82, 5.42], [2.34, 7.4, 0.8], [9.34, 6.78, 0.1], [8.48, 6.2, 8.95], [8.52, 5.53, 3.65], [5.37, 3.33, 7.67], [2.62, 2.6, 3.02], [6.47, 7.05, 7.08], [1.1, 2.35, 9.77], [5.3, 8.66, 2.62], [0.31, 2.02, 1.08], [6.88, 10.03, 1.35], [3.35, 9.41, 8.35], [7.44, 9.77, 6.99], [7.17, 10.26, 4.18], [4.59, 6.44, 0.78], [7.27, 1.58, 6.13], [6.11, 5.35, 9.72], [10.66, 6.76, 4.8], [10.45, 3.07, 7.83], [1.91, 10.56, 10.59], [9.23, 8.92, 2.67], [7.87, 3.42, 8.51], [8.88, 4.84, 6.28], [4.02, 5.6, 6.41], [8.82, 7.47, 6.41], [3.28, 9.46, 1.59], [5.74, 2.95, 10.72], [8.32, 2.77, 2.62], [10.86, 9.17, 4.94], [2.09, 5.15, 4.47], [9.78, 8.41, 8.52], [10.46, 4.75, 9.87], [10.73, 6.65, 2.21], [8.27, 9.99, 9.62], [10.24, 4.19, 1.52], [1.45, 6.45, 9.59], [1.89, 3.01, 6.52], [2.37, 10.46, 5.22], [2.17, 7.69, 3.59]], "Ta": [[7.69, 6.07, 5.37], [0.58, 3.76, 0.06], [10.13, 2.43, 2.69], [7.34, 8.86, 3.0], [7.27, 6.49, 10.53], [4.91, 10.39, 1.64], [9.29, 4.49, 8.05], [3.59, 9.93, 6.55], [3.2, 6.11, 10.31], [9.05, 5.82, 1.91], [7.81, 8.26, 7.91], [0.33, 7.94, 3.45], [6.88, 3.08, 1.2], [10.61, 6.87, 9.61], [6.96, 0.15, 10.38], [0.92, 1.84, 7.61], [1.97, 3.39, 4.61], [3.83, 7.43, 2.22], [0.03, 7.61, 6.5]]}}, "density": {"method": "The volume that VASP's r²SCAN+rVV10 gave after the learned potential's quench.", "known_error": "It was 4% from the measured density (root mean square) in 45 oxide glasses and dense films.", "g_per_cm3": 6.08}, "thermal_conductivity": {"method": "Calculated by the harmonic theory of Allen and Feldman, in r²SCAN+rVV10 without spin, by our plane-wave PAW DFT code. That relaxed the cell's atoms again at its volume, to 0.003 eV/Å, and found its force constants by perturbation theory, at 500 eV and Γ. They were interpolated to 4×4×4 wavevectors, with the long-ranged forces of the Born charges. A mode's diffusivity sums its couplings to the others by the heat flux, and we gave that sum's delta function a Gaussian's standard deviation of 1.3 meV, which is four spacings of the lower half of the modes. The modes have Bose–Einstein statistics, and the structure is frozen at every temperature. Anharmonicity, the long free paths of sound waves, any electrons' heat and a film's interfaces are left out.", "known_error": "It usually reads low, and it failed its check on films. For about 55 bulk oxide glasses at room temperature, it gave a median 0.8 of the measured value, and 0.65 to 1.1 for eight in ten. About a quarter of those were measured as diffusivities, which we multiplied by our own heat capacities. For 19 oxide and nitride films the median was 0.8 too, but that range was 0.5 to 1.6, and it predicted the changes between one laboratory's films no better than assuming none. In–Zn and In–Ga–Zn oxides read 0.45 to 0.75, and no oxide of Hf or Zr could be checked. Other temperatures are nearly unchecked, and the cold values can be much lower still, as Si₃N₄'s was at 100 K.", "at_300_k_w_per_m_k": 0.665, "along_x_y_and_z_at_300_k_w_per_m_k": [0.651, 0.683, 0.661], "by_temperature_w_per_m_k": {"100 K": 0.316, "150 K": 0.443, "200 K": 0.539, "250 K": 0.611, "300 K": 0.665, "400 K": 0.738, "500 K": 0.782, "600 K": 0.809}}, "dielectric_response": {"method": "Perturbation theory in r²SCAN+rVV10 by our DFT code, on a shifted 2×2×2 mesh, with the ions' part from the harmonic modes at Γ. One soft mode can dominate that part in a cell.", "known_error": "These weren't themselves checked against measurements. In 356 oxide cells both constants were a median 2% above those of a method in VASP, whose static constant erred by about 25% against measured oxides. That one was 1.6 to 1.8 times too high for five of nine films with much La or Zr, and only 0.4 to 0.6 of the four highest measured constants, those of Nb₂O₅, SrTa₂O₆, LaLuO₃ and a bismuth borate.", "electronic_dielectric_constant": 3.54, "static_dielectric_constant": 11.2, "mean_born_charges_e": {"Al": 3.13, "O": -2.12, "Ta": 5.33}}, "run_times": ["r²SCAN+rVV10 relaxation, perturbation theory with a field and Allen–Feldman sums in our DFT code (99 atoms): 479 s on 16 vCPUs (AMD EPYC)."]}